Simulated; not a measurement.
{"film": "organosilicate glass (SiCOH) with one methyl group to three Si", "guest": "W", "charge": "0", "method": "Plane-wave PAW DFT in our DFT code, at Γ, in fixed periodic cells with one added atom of the guest. Many starts were proposed by a learned potential, and r²SCAN found every structure here, with a cutoff of 330 eV, coarse grids and a held total spin. Energies are single points at those structures, with a free spin and the program's search for lower electronic states, in r²SCAN, r²SCAN+rVV10 and PBEsol at 570 eV, and in HSE06 and DD-PBE0 at 510 eV. (The cutoffs are smooth, and the program's warnings quote their upper ends, 10% higher.) Another method may prefer another site, spin or path than r²SCAN's. DD-PBE0 is PBE0 with 1/ε∞ of exact exchange, here 0.48. A full shell with a wide gap was tested for a magnetic state only in r²SCAN. There is no spin–orbit coupling, and no thermal or zero-point term. A cell's highest filled and lowest empty Kohn–Sham levels are given where they lie at the guest, shifted for its images, which can put them outside the gap.", "cells": "The film is modelled by 5 periodic cells, with no surface, which were chosen from 12 for a low energy and a wide gap. Each was built from chosen groups, with no dangling bond, by Wooten, Winer and Weaire's bond switching on our own rough springs, at a chosen 1.72 g/cm³, so its chemistry is assumed, and a deposited film has more defects. The learned potential PET-MAD-S 1.6 then relaxed each, with or without a brief anneal, and kept whichever of 60 or more local disturbances lowered it, and r²SCAN+rVV10 relaxed it to zero stress. This record uses 3 of them.", "check_against_measurements": "This film and charge haven't been checked. In the method's main check, which it missed, singly charged ions' barriers in SiO₂ and As₂Se₃ were about a quarter too low. Six looser comparisons were from 56% too low to 31% too high, and four disputed or doubtful measurements were missed by factors of 2 to 9.", "known_errors": "Cells' barriers scatter by a median 21% of their mean. A missed chain leaves a barrier too high, and a missed site too low. Searched twice as hard from another seed, 11 barriers under 2.8 eV moved by a mean of 7% (37% at worst). Higher ones are usually too high: 11 moved by a mean of 12% (39% at worst), mostly downwards. The RPA, at r²SCAN's structures, differed from 113 full shells' barriers by a mean of 4%, and VASP's r²SCAN from 14 barriers by 1%. In cells four times as large, 9 barriers at charge +1 moved by a mean of 1.4%, and 3 other saddles weren't found again. Real films have rarer and deeper traps, and other defects, than a few small cells do.", "film_alone": {"atoms_in_a_cell": {"Si": 30, "C": 10, "O": 55, "H": 30}, "density_g_per_cm3": 1.79, "r²SCAN_permittivity_at_Γ_as_a_median_of_three_cells": {"static": 3.27, "optical": 2.07}, "gap_at_Γ_eV": {"r²SCAN": 6.36, "r²SCAN+rVV10": 6.22, "PBEsol": 5.68, "HSE06": 7.25, "DD-PBE0": 10.12}}, "definitions": "A cell's barrier is the highest top on the lowest chain of hops found that takes the guest from its lowest site to a site at least 10 Å away, and counts from the lowest site. The search, in r²SCAN, pulled the guest from the low sites in many directions, ran elastic bands between some of them, converged the saddles that mattered, and relaxed to both sides of each. The other methods were run only at the first site and r²SCAN's one or two highest tops, so they can miss their own highest. It's that atom's own barrier, with no field and no other defect. The charge is the whole cell's, and the barrier has no correction for its images. The film's strain energy is that of its atoms as they stand, with the guest taken away, over the untouched film. Its lasting change compares the last site with the first, each emptied and relaxed. Two of the film's atoms count as bonded up to 0.33 Å over their covalent radii's sum, unless both are Si, Ge, B or P and they share two or more N, O or C neighbours. A bond is listed as broken or made only if their distance also changes by over 0.5 Å, and a metal's contacts with metals, Si or Ge aren't listed.", "this_charge's_mean_energy_over_the_stablest_at_mid-gap_eV": {"r²SCAN": 0.0, "HSE06": 0.0}, "mean_barrier_eV": {"r²SCAN": 3.65, "r²SCAN+rVV10": 3.57, "PBEsol": 3.45, "HSE06": 3.71, "DD-PBE0": 3.81}, "methods_spread_percent_of_r²SCAN's": 10, "methods_agree_on_the_cells'_order": false, "rates": {"about": "log₁₀ of the rate a second of such a move, from each method's mean barrier, with an assumed prefactor of 10¹³ a second, no field, and the film and the charge unchanged. An error of 0.2 eV is 1.5 powers of ten at 400 °C.", "100 °C": {"r²SCAN": -36.3, "r²SCAN+rVV10": -35.2, "PBEsol": -33.6, "HSE06": -37.1, "DD-PBE0": -38.5, "r²SCAN's_slowest_and_fastest_cells": [-39.8, -33.1]}, "400 °C": {"r²SCAN": -14.3, "r²SCAN+rVV10": -13.7, "PBEsol": -12.8, "HSE06": -14.8, "DD-PBE0": -15.5, "r²SCAN's_slowest_and_fastest_cells": [-16.3, -12.5]}}, "by_cell": {"cell 1": {"search": "238 pulls (87 of them drawing together atoms of the film that had lost a bond) and 8 bands met 202 sites and 9 converged saddles, in 16,790 force calls, of which the last 7,742 gained little or nothing.", "barrier_eV": {"r²SCAN": 3.62, "r²SCAN+rVV10": 3.61, "PBEsol": 3.44, "HSE06": 3.48, "DD-PBE0": 3.46}, "r²SCAN": {"lowest_site": {"film's_bonds_changed": {"broken": {"C–H": 3}, "made": {"C–H": 1}}, "neighbours_Å": "H 1.69, H 1.70, C 2.07, C 2.11", "guest's_Bader_charge_e": 1.61, "cell's_moment_μB": 2.0, "guest's_Hirshfeld_moment_μB": 1.74, "highest_filled_level": {"over_the_film's_valence_edge_eV": 2.83, "share_on_the_guest": 0.62}, "lowest_empty_level": {"over_the_film's_valence_edge_eV": 5.37, "share_on_the_guest": 0.55}, "film's_strain_energy_eV": 9.84, "atoms_within_3.6_Å_of_the_guest_xyz": "H -1.01 -1.28 -0.45; H -0.50 1.44 -0.75; C 2.02 -0.38 -0.26; C -0.19 0.37 2.07; H 2.46 0.52 0.19; H 2.24 -1.20 0.45; H -0.55 1.41 2.15; H 0.81 0.35 2.54; O -0.29 -0.25 -3.19; Si -1.32 -0.72 3.00; Si 2.98 -0.73 -1.80; H 0.67 -3.41 0.91"}, "highest_top": {"distance_from_the_lowest_site_Å": 10.0, "film's_bonds_changed_since_then": {"broken": {"C–H": 3}, "made": {"C–H": 4}}, "neighbours_Å": "H 1.68, H 1.95, H 1.98, H 2.44, C 2.96", "guest's_Bader_charge_e": 1.01, "cell's_moment_μB": 4.0, "guest's_Hirshfeld_moment_μB": 3.38, "highest_filled_level": {"over_the_film's_valence_edge_eV": 3.27, "share_on_the_guest": 0.46}, "lowest_empty_level": {"over_the_film's_valence_edge_eV": 4.74, "share_on_the_guest": 0.45}, "film's_strain_energy_eV": 5.34, "atoms_within_3.6_Å_of_the_guest_xyz": "H 1.11 -0.67 -1.07; H -1.66 -0.91 -0.46; H -0.17 -1.88 0.61; C -1.03 -1.88 -0.19; H -2.01 0.83 1.11; H -0.62 -2.29 -1.12; H -0.81 0.91 2.45; C 1.18 2.62 -0.70; O 2.60 1.08 1.12; C -1.79 1.25 2.11; H 1.53 2.23 -1.65; H -0.46 -1.53 3.07; H 0.41 3.37 -0.81; H -1.73 2.33 1.97; Si 2.26 2.68 0.72"}, "hops": [{"top_eV": 2.32, "neighbours_at_the_top_Å": "H 1.69, H 1.75, H 1.80, C 1.94, O 2.56", "next_site_eV": 1.49, "neighbours_there_Å": "H 1.69, H 1.69, C 1.89, H 2.25", "guest_moves_Å": 1.8, "film's_largest_move_Å": 4.6, "lesser_sites_passed": 2}, {"top_eV": 2.52, "neighbours_at_the_top_Å": "H 1.69, H 1.79, C 1.94, H 2.04, H 2.40", "next_site_eV": -0.02, "neighbours_there_Å": "H 1.68, H 1.69, C 2.10, C 2.12, O 2.61", "guest_moves_Å": 1.3, "film's_largest_move_Å": 2.1, "lesser_sites_passed": 1}, {"top_eV": 1.83, "neighbours_at_the_top_Å": "H 1.69, C 2.08, H 2.20, H 2.32", "next_site_eV": 0.19, "neighbours_there_Å": "H 1.68, H 1.69, C 2.10, C 2.11, H 2.27", "guest_moves_Å": 3.8, "film's_largest_move_Å": 3.9, "lesser_sites_passed": 6}, {"top_eV": 2.33, "neighbours_at_the_top_Å": "H 1.71, H 1.81, H 2.06, C 2.11", "next_site_eV": 1.35, "neighbours_there_Å": "H 1.70, C 2.10, H 2.16", "guest_moves_Å": 0.7, "film's_largest_move_Å": 3.3}, {"top_eV": 2.2, "top_is": "the highest point of a pull or a band, as no saddle converged", "neighbours_at_the_top_Å": "H 1.70, C 2.07, H 2.15", "next_site_eV": 1.36, "neighbours_there_Å": "H 1.69, C 2.10, H 2.15", "guest_moves_Å": 0.1, "film's_largest_move_Å": 0.2}, {"top_eV": 3.62, "top_is": "the highest point of a pull or a band, as no saddle converged", "neighbours_at_the_top_Å": "H 1.68, H 1.95, H 1.98, H 2.44, C 2.96", "next_site_eV": 1.52, "neighbours_there_Å": "H 1.67, H 1.68, C 2.23, C 2.27, O 2.43", "guest_moves_Å": 3.0, "film's_largest_move_Å": 2.8, "lesser_sites_passed": 1}], "film's_bonds_changed_at_the_end": {"broken": {"C–H": 4}, "made": {"C–H": 4}}, "lasting_change_in_the_film_eV": 0.0}}, "cell 2": {"search": "3 paths that a learned potential proposed, 483 pulls (149 of them drawing together atoms of the film that had lost a bond) and 10 bands met 299 sites and 35 converged saddles, in 27,496 force calls, of which the last 7,827 gained little or nothing.", "barrier_eV": {"r²SCAN": 3.91, "r²SCAN+rVV10": 3.79, "PBEsol": 3.35, "HSE06": 4.08, "DD-PBE0": 4.5}, "r²SCAN": {"lowest_site": {"film's_bonds_changed": {"broken": {"Si–O": 1, "C–H": 1}}, "neighbours_Å": "H 1.71, O 1.89, C 2.10, Si 2.47, O 2.73", "guest's_Bader_charge_e": 1.49, "cell's_moment_μB": 2.0, "guest's_Hirshfeld_moment_μB": 1.65, "highest_filled_level": {"over_the_film's_valence_edge_eV": 2.92, "share_on_the_guest": 0.62}, "lowest_empty_level": {"over_the_film's_valence_edge_eV": 4.55, "share_on_the_guest": 0.62}, "film's_strain_energy_eV": 10.49, "atoms_within_3.6_Å_of_the_guest_xyz": "H -1.56 -0.40 -0.59; O 0.32 1.82 0.36; C 1.14 -1.72 0.38; H 0.19 -2.29 0.26; Si 1.19 0.02 -2.16; O -1.10 0.37 2.47; H 1.83 -2.07 -0.39; Si 0.30 3.34 -0.22; O 2.82 0.14 -1.85; Si 1.83 -2.01 2.06; O 0.98 -1.08 3.10; O 0.97 -1.33 -3.06; O 0.85 1.23 -3.22; Si 0.10 0.15 3.59"}, "highest_top": {"distance_from_the_lowest_site_Å": 4.8, "film's_bonds_changed_since_then": {"broken": {"Si–O": 2}, "made": {"Si–C": 1, "Si–O": 1}}, "neighbours_Å": "H 1.70, H 2.01, O 2.11, O 2.27, O 2.33, O 2.45, Si 2.82", "guest's_Bader_charge_e": 1.58, "cell's_moment_μB": 2.0, "guest's_Hirshfeld_moment_μB": 1.69, "highest_filled_level": {"over_the_film's_valence_edge_eV": 3.01, "share_on_the_guest": 0.32}, "lowest_empty_level": {"over_the_film's_valence_edge_eV": 5.0, "share_on_the_guest": 0.53}, "film's_strain_energy_eV": 12.12, "atoms_within_3.6_Å_of_the_guest_xyz": "H 1.33 -0.37 1.00; H 1.72 0.89 -0.55; O -1.00 1.85 0.21; O -2.11 -0.45 0.69; O -1.02 -0.08 -2.09; C 1.69 0.60 -1.66; O -0.05 -2.21 -1.05; H 2.12 -0.40 -1.80; Si -0.99 0.54 2.59; Si 0.23 0.76 -2.81; Si -1.36 -1.71 -2.00; O 1.77 2.61 0.97; H 2.45 1.32 -1.96; O 0.28 1.50 3.07; Si -3.39 -0.83 -0.19; H 2.67 -2.24 0.56"}, "hops": [{"top_eV": 3.4, "top_is": "the highest point of a pull or a band, as no saddle converged", "neighbours_at_the_top_Å": "H 1.71, O 1.87, O 2.23, Si 2.49", "next_site_eV": 0.32, "neighbours_there_Å": "H 1.71, O 1.88, O 1.94, Si 2.47, O 2.50", "guest_moves_Å": 2.4, "film's_largest_move_Å": 2.0, "lesser_sites_passed": 1}, {"top_eV": 3.21, "top_is": "the highest point of a pull or a band, as no saddle converged", "neighbours_at_the_top_Å": "H 1.64, O 2.00, H 2.02, O 2.06, O 2.31", "next_site_eV": 0.39, "neighbours_there_Å": "H 1.71, O 1.88, O 1.90, Si 2.44, O 2.75", "guest_moves_Å": 1.9, "film's_largest_move_Å": 4.9}, {"top_eV": 3.91, "top_is": "the highest point of a pull or a band, as no saddle converged", "neighbours_at_the_top_Å": "H 1.70, H 2.01, O 2.11, O 2.27, O 2.33, O 2.45, Si 2.82", "next_site_eV": 0.9, "neighbours_there_Å": "H 1.68, H 1.73, O 2.00, C 2.16, O 2.24, O 2.28, O 2.80", "guest_moves_Å": 2.4, "film's_largest_move_Å": 1.7, "lesser_sites_passed": 1}, {"top_eV": 3.8, "top_is": "the highest point of a pull or a band, as no saddle converged", "neighbours_at_the_top_Å": "H 1.61, H 1.64, O 2.02, C 2.24, O 2.28, O 2.45, O 2.83", "next_site_eV": 1.03, "neighbours_there_Å": "H 1.67, O 1.98, C 2.15, O 2.33, O 2.33, Si 2.41", "guest_moves_Å": 1.0, "film's_largest_move_Å": 2.6, "lesser_sites_passed": 3}, {"top_eV": 3.25, "neighbours_at_the_top_Å": "H 1.69, C 2.00, O 2.09, Si 2.48, O 2.57", "next_site_eV": 0.5, "neighbours_there_Å": "H 1.68, O 1.91, C 2.13, Si 2.44, O 2.46, O 2.80", "guest_moves_Å": 1.9, "film's_largest_move_Å": 4.2, "lesser_sites_passed": 2}, {"top_eV": 3.01, "top_is": "the highest point of a pull or a band, as no saddle converged", "neighbours_at_the_top_Å": "H 1.68, O 1.87, O 2.11, H 2.53", "next_site_eV": 2.19, "neighbours_there_Å": "H 1.67, O 1.90, O 1.95, Si 2.49, H 2.53", "guest_moves_Å": 2.9, "film's_largest_move_Å": 3.7, "lesser_sites_passed": 4}], "film's_bonds_changed_at_the_end": {"broken": {"Si–O": 3}, "made": {"Si–C": 1, "Si–O": 2}}, "lasting_change_in_the_film_eV": 3.43}}, "cell 3": {"search": "482 pulls (191 of them drawing together atoms of the film that had lost a bond) and 6 bands met 341 sites and 13 converged saddles, in 24,983 force calls, of which the last 7,710 gained little or nothing.", "barrier_eV": {"r²SCAN": 3.41, "r²SCAN+rVV10": 3.32, "PBEsol": 3.56, "HSE06": 3.56, "DD-PBE0": 3.46}, "r²SCAN": {"lowest_site": {"film's_bonds_changed": {"broken": {"C–H": 2}}, "neighbours_Å": "H 1.69, H 1.69, C 2.07, C 2.11, O 2.66", "guest's_Bader_charge_e": 1.62, "cell's_moment_μB": 2.0, "guest's_Hirshfeld_moment_μB": 1.7, "highest_filled_level": {"over_the_film's_valence_edge_eV": 2.95, "share_on_the_guest": 0.61}, "lowest_empty_level": {"over_the_film's_valence_edge_eV": 5.33, "share_on_the_guest": 0.55}, "film's_strain_energy_eV": 9.73, "atoms_within_3.6_Å_of_the_guest_xyz": "H 1.24 0.69 -0.91; H -0.17 -1.61 -0.51; C -1.81 0.76 -0.68; C 0.30 0.41 2.05; H -1.89 0.29 -1.67; H -2.61 0.33 -0.06; H 0.75 1.41 2.12; O 1.94 -1.48 1.07; H -0.64 0.40 2.62; H -1.75 -2.29 0.55; Si 1.36 -0.99 2.53; H 2.13 -1.45 -1.75; H 3.10 0.71 0.39; Si -2.10 2.55 -0.90"}, "highest_top": {"distance_from_the_lowest_site_Å": 5.4, "film's_bonds_changed_since_then": {"broken": {"C–H": 1}, "made": {"C–H": 1}}, "neighbours_Å": "H 1.69, H 1.70, C 2.15, O 2.42, O 2.46", "guest's_Bader_charge_e": 1.28, "cell's_moment_μB": 2.0, "guest's_Hirshfeld_moment_μB": 2.49, "highest_filled_level": {"over_the_film's_valence_edge_eV": 3.87, "share_on_the_guest": 0.64}, "film's_strain_energy_eV": 9.56, "atoms_within_3.6_Å_of_the_guest_xyz": "H -1.58 0.11 -0.59; H 0.51 -1.60 0.23; C -1.07 -0.50 1.80; O 0.04 2.20 -1.01; O 2.01 -0.08 -1.42; H -2.15 -0.42 1.67; H -0.83 -1.50 2.17; Si -0.43 0.78 2.88; O 1.18 1.02 2.63; O 0.29 -1.61 -2.61; Si 1.80 -1.62 -2.00; H -1.13 -2.98 0.18; O -1.00 0.74 -3.04; Si -0.60 2.21 -2.55; Si 1.33 3.14 -0.53; O 1.60 3.05 1.05"}, "hops": [{"top_eV": 2.92, "top_is": "the highest point of a pull or a band, as no saddle converged", "neighbours_at_the_top_Å": "H 1.73, H 2.14, C 2.15, H 2.28, O 2.35, O 2.42", "next_site_eV": 1.09, "neighbours_there_Å": "H 1.70, O 1.91, C 2.09, H 2.19, Si 2.45", "guest_moves_Å": 3.2, "film's_largest_move_Å": 4.5, "lesser_sites_passed": 1}, {"top_eV": 2.67, "neighbours_at_the_top_Å": "H 1.69, H 1.76, C 2.12, H 2.33", "next_site_eV": 1.47, "neighbours_there_Å": "H 1.69, H 1.69, C 2.15, C 2.23, O 2.33", "guest_moves_Å": 1.2, "film's_largest_move_Å": 1.7, "lesser_sites_passed": 2}, {"top_eV": 3.41, "neighbours_at_the_top_Å": "H 1.69, H 1.70, C 2.15, O 2.42, O 2.46", "next_site_eV": 1.95, "neighbours_there_Å": "H 1.64, H 1.72, C 2.11, O 2.18, C 2.26, O 2.29", "guest_moves_Å": 5.4, "film's_largest_move_Å": 5.7, "lesser_sites_passed": 5}, {"top_eV": 2.72, "neighbours_at_the_top_Å": "H 1.65, H 1.68, C 2.16, O 2.19, C 2.25, O 2.34", "next_site_eV": 2.07, "neighbours_there_Å": "H 1.74, H 1.75, O 2.00, C 2.20, C 2.23, O 2.27", "guest_moves_Å": 0.4, "film's_largest_move_Å": 2.0}, {"top_eV": 2.86, "neighbours_at_the_top_Å": "H 1.68, H 1.79, O 2.02, C 2.24, O 2.31, O 2.62", "next_site_eV": 1.69, "neighbours_there_Å": "H 1.68, O 1.90, C 2.10, Si 2.48", "guest_moves_Å": 2.7, "film's_largest_move_Å": 2.6, "lesser_sites_passed": 3}, {"top_eV": 2.74, "top_is": "the highest point of a pull or a band, as no saddle converged", "neighbours_at_the_top_Å": "H 1.70, C 2.06, O 2.23, Si 2.47, O 2.73", "next_site_eV": 1.84, "neighbours_there_Å": "H 1.69, C 2.10, O 2.35, O 2.88", "guest_moves_Å": 1.2, "film's_largest_move_Å": 2.5}], "film's_bonds_changed_at_the_end": {"made": {"C–H": 1}}, "lasting_change_in_the_film_eV": 0.0}}}, "doubts": ["Some of these results are doubtful; see the notes after them."], "notes_on_the_results": {"doubts": ["At the highest top in cell 1, the state in r²SCAN, r²SCAN+rVV10, PBEsol, HSE06 and DD-PBE0 has a moment of about 4 μB, but the structure was found with 2.", "At the highest top in cell 1, the program questions the state or energy in r²SCAN, r²SCAN+rVV10 and PBEsol (changed_orbitals).", "The highest top in cell 1 is the highest point of a pull or a band, as no saddle converged, so it's rough.", "The highest top in cell 2 is the highest point of a pull or a band, as no saddle converged, so it's rough.", "In cell 2 the guest leaves the film damaged, so a lower way probably exists, which may be a collective one."]}, "run_times": ["further relaxations at one charge, in r²SCAN at the searches' cutoff, in our DFT code, 3 runs (126 atoms): 198 to 254 s each on one H100.", "a stretch of the search for hops, in r²SCAN at the searches' cutoff, in our DFT code, 8 runs (126 atoms): 660 to 4,264 s each on one H100.", "searches for saddles and their ends with a learned potential, and not DFT, 6 runs (126 atoms): 470 to 1,007 s each on one shared H100.", "bands that could complete a lower chain, in r²SCAN at the searches' cutoff, in our DFT code (126 atoms): 165 s on one H100.", "single points in r²SCAN, with the search for lower states, in our DFT code, 10 runs (125 to 126 atoms): 94 to 1,560 s each on 8 vCPUs (AMD EPYC 9755).", "single points in r²SCAN, then r²SCAN+rVV10, then PBEsol, with the search for lower states, in our DFT code, 7 runs (126 atoms): 220 to 432 s each on 8 vCPUs (AMD EPYC 9755).", "single points in HSE06, then DD-PBE0, with the search for lower states, in our DFT code, 7 runs (126 atoms): 37 to 62 s each on one H100.", "relaxations of the film with the guest taken out, in r²SCAN at the searches' cutoff, in our DFT code, 3 runs (125 atoms): 445 to 570 s each on 4 vCPUs (AMD EPYC 9755).", "saddles from proposed paths, in r²SCAN at the searches' cutoff, in our DFT code (126 atoms): 476 s on one H100."]}